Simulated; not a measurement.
{"formula": "ZrSe3", "space_group": "Cmcm", "property": "surface energy and band edges", "of": {"face": "(1 1 0)", "termination": "Se, with Zr at 1.57 Å beneath it as cut"}, "method": {"name": "r²SCAN+rVV10 on a slab, with HSE06 for the band edges that are marked so", "program": "dft", "known_error": "In our tests on ten faces, ionisation energies were on average 0.4 eV off in HSE06 and 0.8 in r²SCAN, and up to 1.1 and 1.7 too low (MgO), and seven faces' affinities 0.3 and 0.4 eV off on average, and up to 0.9 and 1.2; the surface energy is untested."}, "notes": ["Layers, chains or molecules can stay where the learned potential left them, with forces under the limit, so the outer atoms' moves are unsure.", "The cut isn't flat, but goes round some atoms.", "The cut breaks 5.3 Zr–Se (2.88 Å) bonds per nm², for the two new faces together.", "The slab is bare and stoichiometric. A learned potential (PET-OMat) chose its cut and starting positions, from which r²SCAN+rVV10 relaxed it, with its middle held. A reconstruction may have been missed."], "caution": "Some of these results are doubtful; see the notes after them.", "structure": {"cell": {"a": 5.436, "b": 19.131, "c": 3.763}, "sites": [["Zr", "4c", 0, 0.173, 0.25], ["Se", "4c", 0, 0.7232, 0.25], ["Se", "8g", 0.2162, 0.9121, 0.25]], "relaxed_in": "r²SCAN+rVV10", "starting_structure": "a calculated one from the Alexandria database", "slab": {"atoms": 32, "thickness_A": 20.9, "surface_cell": {"a": 3.76, "b": 9.94, "gamma": 90.0}}}, "values": {"surface_energy_J_per_m2": 0.4, "ionisation_energy_eV": 5.22, "electron_affinity_eV": 4.66, "ionisation_energy_hse06_eV": 5.41, "electron_affinity_hse06_eV": 4.41, "gap_at_face_eV": 0.56, "tensile_surface_stress_averaged_over_directions_N_per_m": 0.3, "outer_atoms_move_out_from_slab_middle_A": {"Se": 0.01}}, "ground_state": {"method": "r²SCAN+rVV10", "program": "dft", "energy_above_hull_meV_per_atom": 6, "magnetic_order": "none"}, "notes_on_the_results": {"notes": ["The surface stress isn't converged with thickness: a thinner slab gives 0.7 N/m.", "Another cut of this face gives 0.37 J/m².", "The remaining notes are on the crystal's structure and ground state.", "The crystal lies 6 meV per atom above another structure of this formula, a measured one (COD 1538873) in space group P2_1/m.", "At its size, the gap in r²SCAN+rVV10 is typically 20 to 40% too narrow, by our tests, and can be under half the real one."]}, "run_times": {"this_property": ["The learned potential PET-OMat, first guess at the structure, which DFT may not use (8 atoms): 10 s on 4 vCPUs (AMD EPYC).", "The learned potential PET-OMat, screening and relaxations of candidate slabs, 3 runs (at most 128 atoms): from 36 s (1 face) to 4.5 min (13 faces) on 16 vCPUs (AMD EPYC), summing to 6.3 min.", "r²SCAN+rVV10 relaxation in a fixed cell, 10 runs (cell with vacuum): from 7 s (16 atoms, 30 k-points, 4 steps) to 88 s (40 atoms, 12 k-points, 6 steps) on 16 vCPUs, summing to 7.5 min.", "r²SCAN+rVV10 single point, 7 runs: from 15 s (16 atoms, 15 k-points, cell with vacuum) to 51 s (24 atoms, 10 k-points, cell with vacuum) on 4 vCPUs (Intel Xeon), summing to 3.4 min.", "r²SCAN+rVV10 single point, 11 runs (cell with vacuum): from 18 s (24 atoms, 10 k-points) to 74 s (40 atoms, 24 k-points) on 16 vCPUs, summing to 5.2 min.", "r²SCAN+rVV10 single point with band energies, 5 runs (cell with vacuum): from 15 s (24 atoms, 48 k-points, bands at 33 k-points) to 2.1 min (40 atoms, 24 k-points, bands at 21 k-points) on 16 vCPUs, summing to 5.2 min.", "r²SCAN+rVV10 single point with band energies, 2 runs (8 atoms, bands at 1 k-point): 11 s (105 k-points) and 11 s (96 k-points) on 4 vCPUs (Intel Xeon).", "HSE06 single point with band energies (8 atoms, 105 k-points, bands at 4 k-points): 33 s on 16 vCPUs (AMD EPYC).", "HSE06 single point, 5 runs (cell with vacuum): from 36 s (16 atoms, 15 k-points) to 1.7 min (24 atoms, 10 k-points) on 16 vCPUs, summing to 5.3 min.", "Together these used 8.3 vCPU-hours.", "These runs were for 5 cuts of its faces together."]}}